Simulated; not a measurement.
{"formula": "CrB2", "space_group": "P6_3/mmc", "property": "optical response and colour of a metal", "method": {"name": "r²SCAN", "program": "dft", "known_error": "In our tests on 21 metals, its reflectance near 633 nm missed the measured one by 4 percentage points in the median, but by 19 to 28 in copper, TiN and AuAl₂, and in an earlier test by 38 in VN."}, "notes": ["The spectrum is that of independent particles, without local fields or spin–orbit coupling. The free electrons' damping isn't calculated, but taken as 0.1 eV. The transitions between bands are smeared by 0.1 eV, and their lifetimes, which would smooth peaks and dips, are left out.", "A reflectance is a flat surface's at normal incidence, and the colour is that of its mirror reflection in daylight. They and ε are means over polarisations. The film is free-standing and has that mean ε, and the sunlight is AM1.5G. The sphere is far smaller than the wavelength, and a value for a range is a mean over photon energy. The dip is the lowest clear local minimum from 390 to 750 nm, and its place is only rough.", "These are the figures of the magnetic order that is given, and can change much with that order. The plasma energy and colour can be far off if the moments are false.", "The lowest plasmon is taken as the first energy at which ε₁ rises through zero with an ε₂ under 2, or under 5 if that zero is sharp.", "The remaining notes are on the crystal's structure and ground state.", "r²SCAN puts the magnetic metals Cr, Fe and Co too low in energy beside many of their compounds, so one that has been made can seem unstable, most of all where that element is among its competing phases."], "caution": "The crystal's structure or ground state is in some doubt; see the notes after the results.", "values": {"unscreened_plasma_energy_of_free_electrons_eV": 3.84, "polarisation_of_plasmon_and_onset": "along c", "lowest_plasmon_eV": null, "interband_onset_eV": null, "reflectance_percent": {"450 nm": 50, "550 nm": 45, "633 nm": 44, "650 nm": 45}, "permittivity_at_633_nm": {"ε1": 6.1, "ε2": 14}, "dip_in_reflectance": {"wavelength_nm": 620, "reflectance_percent": 44}, "interband_ε2": {"0.5 eV": 34, "0.75 eV": 53, "1 eV": 23, "1.25 eV": 30, "1.5 eV": 28, "2 eV": 14, "3 eV": 21, "5 eV": 9.6}, "colour_CIELAB": {"L*": 73, "a*": 1, "b*": -4, "C*": 4}, "sunlight_absorbed_by_an_opaque_piece_percent": 48, "daylight_through_a_10_nm_film_percent": 27, "width_of_hyperbolic_range_eV": null, "absorption_of_a_small_sphere_in_water_um2_per_um3": {"400 to 700 nm": 9.6, "700 to 1350 nm": 5.6}, "mean_interband_ε2_from_800_to_2500_nm": 34}, "structure": {"cell": {"a": 2.904, "c": 12.737}, "sites": [["Cr", "4f", "1/3", "2/3", 0.639], ["B", "2b", 0, 0, 0.25], ["B", "2c", "1/3", "2/3", 0.25], ["B", "4f", "1/3", "2/3", 0.025]], "relaxed_in": "r²SCAN", "starting_structure": "a guess, made by putting other elements into another crystal's structure, and relaxing or resizing it with learned potentials"}, "ground_state": {"method": "r²SCAN", "program": "dft", "energy_above_hull_meV_per_atom": 11, "magnetic_order": "antiferromagnetic", "kind_of_order_is_decided_in_this_method": false}, "notes_on_the_results": {"notes": ["The free electrons' plasma energy is 3.84 eV (3.3 across c and 4.7 along c). The plasmon is given for light polarised along c, where the crystal conducts best. That polarisation's ε₁ first rises through zero at 0.51 eV, but with an ε₂ of 54 that is too damped to count as a plasmon. That polarisation has no plasmon up to 24 eV.", "Up to 8 eV, the mean ε₂ of the transitions between bands has local peaks of 54 at 0.7 eV, 31 at 1.4 eV and 22 at 2.9 eV. For light polarised along c, the ε₂ of the transitions between bands is already over 1 at 0.3 eV, the lowest energy that is looked at, so no onset is given.", "At 633 nm, by axis, ε is 10 + 11i across c and −1.8 + 20i along c. Depending on the polarisation, it reflects 39% across c and 55% along c, a contrast of 17 points by the unrounded values.", "The absorption of a small sphere of it in water has no strong, clear peak between 0.5 and 5 eV, but rises to 43 μm² per μm³ by 5 eV. The sphere's plasmon needs ε₁ near −3.5 and a small ε₂.", "From 3.05 eV to 6.36 eV, ε₁ is negative for one polarisation and positive for another, and that is the widest of several such stretches. But to count as hyperbolic it has to be larger in size than ε₂ in both, and no such range is 0.05 eV wide. Within that stretch it comes nearest at 4.92 eV, where ε is 3.9 + 9.1i across c and −5.4 + 9.6i along c.", "The order of its spins splits polarisations that the structure makes alike, so its contrast between polarisations and any hyperbolic range may owe something to that order, and aren't given as values.", "The remaining notes are on the crystal's structure and ground state.", "The crystal lies 11 meV per atom above another structure of this formula, a measured one (COD 1510641) in space group P6/mmm.", "The magnetic order is undecided, since the lowest states are too close to rank with confidence. DFT often gives a metal weak moments that the real one lacks, so this one's may not be real."]}, "run_times": {"this_property": ["r²SCAN single point with independent-particle optics (24 atoms, 600 k-points, 109 empty bands, spin-polarised): 40 min on 16 vCPUs (AMD EPYC)."]}}